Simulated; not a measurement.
{"formula": "Si2ON2", "space_group": "Cmc2_1", "property": "vacancy", "of": {"defect": "N vacancy", "charge": 0}, "method": {"name": "r²SCAN supercell, relaxed in a fixed cell", "program": "dft", "known_error": "In 25 pure metals the vacancy's energy was 0.3 eV from the measured one on average and up to 1.1 eV off, and five vacancies other than O's in compounds with a gap were 0.2 to 1.1 eV too low; no alloy or metallic compound was checked, and of magnetic compounds only two oxides, whose O vacancies were 0.3 and 0.9 eV too high."}, "notes": ["It is in a supercell of 80 atoms that repeats every 10.5 Å.", "In the compound the chemical potential of N is at most its element's, and wherever it is lower, the vacancy costs less by as much.", "Only the neutral defect was calculated, though in a crystal with a gap a charged one may cost less.", "The remaining notes are on the crystal's structure and ground state.", "The gap in r²SCAN is typically 20 to 30% too narrow, by our tests."], "structure": {"cell": {"a": 8.885, "b": 5.502, "c": 4.856}, "sites": [["Si", "8b", 0.1768, 0.1506, 0], ["O", "4a", 0, 0.2108, 0.0513], ["N", "8b", 0.2183, 0.1241, 0.6552]], "relaxed_in": "r²SCAN", "starting_structure": "a measured one from the Crystallography Open Database"}, "values": {"formation_energy_with_its_atom_put_in_its_element_eV": 5.92, "the_same_with_no_atom_moved_eV": 6.71, "element_as": "N₂ molecules", "change_of_net_moment_muB": 1.0}, "ground_state": {"method": "r²SCAN", "program": "dft", "energy_above_hull_meV_per_atom": 0, "magnetic_order": "none"}, "notes_on_the_results": {"notes": ["Relaxing moves the nearest atoms: 3 Si by between 0.24 Å inwards and 0.09 Å outwards. The only distance that shortens by 0.4 Å or more, to under 3.6 Å, is Si–Si, from 2.96 to 2.56 Å.", "The crystal's gap in r²SCAN is 5.61 eV, and the vacancy leaves 1.0 electrons in it, about 1.9 eV above the valence band, and 1.0 empty states in it, about 3.6 eV above the valence band, and 2.0 empty states in it, about 4.7 eV above the valence band (from 4.4 to 5.0 eV in this cell). Further empty levels lie down to about 0.1 eV under the conduction band.", "A learned potential (PET-OMat) gave DFT its first guess, and found no other low minimum by pushing the atoms around this vacancy."]}, "run_times": {"this_property": ["The learned potential PET-OMat, relaxations of a supercell with a vacancy (79 atoms, 1 defect position): 56 s on 16 vCPUs (AMD EPYC).", "r²SCAN relaxation in a fixed cell, 3 runs (9 k-points): from 1.7 min (80 atoms, 5 steps) to 6.2 min (79 atoms, spin-polarised, 6 steps) on 16 vCPUs, summing to 14 min.", "r²SCAN single point, 4 runs (79 atoms, spin-polarised): from 63 s to 9.9 min (both of those: 9 k-points) on 16 vCPUs (Intel Xeon), summing to 15 min.", "r²SCAN single point, 2 runs (10 atoms): 7 s (72 k-points) and 9 s (128 k-points) on 4 vCPUs (Intel Xeon).", "Together these used 7.8 vCPU-hours.", "Its runs, timed or not, include those on the perfect crystal, but not any shared ones behind its element's energy."]}}